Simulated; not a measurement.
{"formula": "Mg2ZrPt", "space_group": "F-43m", "property": "elastic stiffness", "method": {"name": "r²SCAN, from the stresses under strains of about 1% with the atoms relaxed, at 0 K", "program": "dft", "known_error": "In our tests of r²SCAN on semiconductors and insulators without moments, the bulk modulus was typically 6% from the measured one (167 crystals), and the shear modulus 4%, mostly too high (57). The strained cells have tetrahedra with Blöchl's correction."}, "notes": ["The constants are the independent ones, in Voigt's notation.", "The first three moduli are a polycrystal's, as Hill's means of Reuss's and Voigt's bounds, and they give the sound speeds and the Debye temperature. The hydrostatic bulk modulus is a single crystal's, in the limit of zero pressure. The minimum conductivity is Cahill's estimate of what vibrations alone would carry in the same solid fully disordered, at high temperature, and isn't the crystal's.", "An elastically stable crystal can still have unstable vibrations.", "The values leave out spin–orbit coupling.", "The remaining notes are on the crystal's structure and ground state.", "The ground state's two gaps alone don't show whether spin–orbit coupling has inverted the bands.", "In an intermetallic compound, boride, carbide or silicide of a transition metal, the gap in r²SCAN can be too wide as well as too narrow."], "structure": {"cell": {"a": 6.61}, "sites": [["Mg", "4a", 0, 0, 0], ["Mg", "4c", 0.25, 0.25, 0.25], ["Zr", "4b", 0.5, 0.5, 0.5], ["Pt", "4d", 0.75, 0.75, 0.75]], "relaxed_in": "r²SCAN", "starting_structure": "a calculated one from the Open Quantum Materials Database"}, "values": {"bulk_modulus_GPa": 110, "shear_modulus_GPa": 55.5, "young_modulus_GPa": 143, "poisson_ratio": 0.28, "elastically_stable": true, "elastic_constants_GPa": {"C11": 150, "C12": 90.4, "C44": 84.4}, "density_g_per_cm3": 7.7, "hydrostatic_bulk_modulus_GPa": 110, "bulk_modulus_bounds_GPa": [110, 110], "shear_modulus_bounds_GPa": [48.5, 62.5], "universal_anisotropy_index": 1.4, "bulk_over_shear_modulus": 1.98, "young_moduli_along_x_y_z_GPa": [81.6, 81.6, 81.6], "linear_compressibilities_along_x_y_z_per_TPa": [3.03, 3.03, 3.03], "longitudinal_sound_speed_km_per_s": 4.89, "transverse_sound_speed_km_per_s": 2.68, "mean_sound_speed_km_per_s": 2.99, "debye_temperature_K": 340, "minimum_lattice_thermal_conductivity_W_per_m_K": 0.83}, "ground_state": {"method": "r²SCAN", "program": "dft", "energy_above_hull_meV_per_atom": 30, "magnetic_order": "none"}, "run_times": {"this_property": ["r²SCAN relaxation in a fixed cell for the elastic constants, 2 runs (4 atoms, 16×16×16 k-mesh, 4 steps): 19 to 21 s each on 16 vCPUs (Intel Xeon)."]}}